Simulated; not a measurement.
{"formula": "InAlS3", "space_group": "Cmc2_1", "property": "second-order optical susceptibility", "method": {"name": "r²SCAN perturbation theory to third order, for the electrons at low frequency with the ions held, on the structure from r²SCAN+rVV10", "program": "The DFT code, with our own scripts for the figures over directions", "known_error": "In our tests on 17 crystals with gaps over 1.5 eV in r²SCAN, a main entry was typically 15% from the one measured with infrared light and at worst 3 times it, in NaNO₂, and small entries were far rougher."}, "notes": ["The response has local fields but no excitons, and keeps r²SCAN's own gap, which is about 2.6 eV on its k-mesh, though a mesh can miss the band edges.", "d is half of χ⁽²⁾, in Voigt's notation with x, y and z along a, b and c. Symmetry, and Kleinman's at low frequency, gives the entries that aren't listed, and all change sign in the inverted crystal.", "A powder's d is Kurtz and Perry's root mean square over orientations, which ignores phase matching. The largest d is a size, without its sign.", "The remaining notes are on the crystal's structure and ground state.", "The gap in r²SCAN+rVV10 is typically 20 to 30% too narrow, by our tests."], "caution": "The crystal's structure or ground state is in some doubt; see the notes after the results.", "structure": {"cell": {"a": 3.756, "b": 18.111, "c": 6.151}, "sites": [["In", "4a", 0, 0.1163, 0], ["Al", "4a", 0, 0.3294, 0.0484], ["S", "4a", 0, 0.1085, 0.3883], ["S", "4a", 0, 0.2328, 0.7684], ["S", "4a", 0, 0.4346, 0.2968]], "relaxed_in": "r²SCAN+rVV10", "starting_structure": "a calculated one from the Alexandria database"}, "values": {"powder_d_pm_per_V": 3.97, "largest_d_with_pump_and_harmonic_polarised_alike_pm_per_V": 9.61, "light_polarised_for_that_d": "along c", "d_pm_per_V": {"d33": 9.61, "d31": -2.25, "d32": -0.5}, "refractive_indices_for_light_polarised": {"along a": 2.468, "along b": 2.226, "along c": 2.633}, "miller_ratio_pm_per_V": 0.032}, "ground_state": {"method": "r²SCAN+rVV10", "program": "dft", "energy_above_hull_meV_per_atom": 77, "magnetic_order": "none"}, "notes_on_the_results": {"notes": ["Miller's ratio is the powder's d over the cube of the mean linear susceptibility. The run bounds its own numerical error at 0.02 pm/V in an entry of d.", "The remaining notes are on the crystal's structure and ground state.", "Another structure of this formula, one from the Materials Project in space group P6_1, lies 73 meV per atom below the crystal."]}, "run_times": {"this_property": ["r²SCAN DFPT Raman tensors and χ⁽²⁾ with their ground state (10 atoms, 48 k-points, 162-point k-mesh for the density and further k-points of its own for the field's response): 60 s on 16 vCPUs (AMD EPYC)."]}}